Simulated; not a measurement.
{"formula": "CaLaPtSi3", "space_group": "Fmmm", "property": "optical response and colour of a metal", "method": {"name": "r²SCAN", "program": "dft", "known_error": "In our tests on 21 metals, its reflectance near 633 nm missed the measured one by 4 percentage points in the median, but by 19 to 28 in copper, TiN and AuAl₂, and in an earlier test by 38 in VN."}, "notes": ["The spectrum is that of independent particles, without local fields or spin–orbit coupling. The free electrons' damping isn't calculated, but taken as 0.1 eV. The transitions between bands are smeared by 0.1 eV, and their lifetimes, which would smooth peaks and dips, are left out.", "A reflectance is a flat surface's at normal incidence, and the colour is that of its mirror reflection in daylight. They and ε are means over polarisations. The film is free-standing and has that mean ε, and the sunlight is AM1.5G. The sphere is far smaller than the wavelength, and a value for a range is a mean over photon energy. The dip is the lowest clear local minimum from 390 to 750 nm, and its place is only rough.", "r²SCAN misplaces the f levels of La, so the transitions from or to them are unreliable.", "The lowest plasmon is taken as the first energy at which ε₁ rises through zero with an ε₂ under 2, or under 5 if that zero is sharp. The strongest peak of energy loss can lie far higher. Over 8 eV ε₁ often grazes zero, so the plasmon can be many eV wide, and another zero could have counted. Its energy hasn't been tested against measurement."], "structure": {"cell": {"a": 8.264, "b": 8.772, "c": 14.17}, "sites": [["Ca", "8f", 0.25, 0.25, 0.25], ["La", "8h", 0, 0.2522, 0], ["Pt", "8i", 0, 0, 0.1653], ["Si", "8i", 0, 0, 0.3317], ["Si", "16n", 0.2481, 0, 0.4156]], "relaxed_in": "r²SCAN", "starting_structure": "a guess, made by putting other elements into another crystal's structure, and relaxing or resizing it with learned potentials"}, "values": {"unscreened_plasma_energy_of_free_electrons_eV": 1.92, "least_unscreened_plasma_energy_over_polarisations_eV": 1.56, "polarisation_of_plasmon_and_onset": "along a", "lowest_plasmon_eV": 13.99, "interband_onset_eV": null, "reflectance_percent": {"450 nm": 43, "550 nm": 49, "633 nm": 46, "650 nm": 45}, "permittivity_at_633_nm": {"ε1": 11, "ε2": 20}, "dip_in_reflectance": {"wavelength_nm": 720, "reflectance_percent": 43}, "interband_ε2": {"0.5 eV": 29, "0.75 eV": 32, "1 eV": 20, "1.25 eV": 16, "1.5 eV": 17, "2 eV": 21, "3 eV": 14, "5 eV": 8.0}, "colour_CIELAB": {"L*": 75, "a*": -3, "b*": 5, "C*": 5}, "sunlight_absorbed_by_an_opaque_piece_percent": 53, "daylight_through_a_10_nm_film_percent": 23, "width_of_hyperbolic_range_eV": 0.0, "absorption_of_a_small_sphere_in_water_um2_per_um3": {"400 to 700 nm": 12, "700 to 1350 nm": 5.8}, "mean_interband_ε2_from_800_to_2500_nm": 23}, "ground_state": {"method": "r²SCAN", "program": "dft", "energy_above_hull_meV_per_atom": 0, "magnetic_order": "none"}, "notes_on_the_results": {"notes": ["The free electrons' plasma energy is 1.92 eV (2.3 along a, 1.6 along b and 1.8 along c). The plasmon is given for light polarised along a, where the crystal conducts best. That polarisation's ε₁ first rises through zero at 0.44 eV, but with an ε₂ of 29 that is too damped to count as a plasmon. The lowest zero that is sharp, or has little loss, is the plasmon at 13.99 eV.", "Up to 8 eV, the mean ε₂ of the transitions between bands has local peaks of 35 at 0.6 eV and 22 at 2.1 eV. For light polarised along a, the ε₂ of the transitions between bands is already over 1 at 0.3 eV, the lowest energy that is looked at, so no onset is given. A clear window, in which it stays under 1 just above the plasmon, is looked for only where the plasmon lies under 5 eV.", "At 633 nm, by axis, ε is 18 + 27i along a, 7.6 + 7.3i along b and 8.4 + 26i along c. Depending on the polarisation, it reflects 54% along a, 31% along b and 54% along c, a contrast of 22 points by the unrounded values.", "The absorption of a small sphere of it in water has no strong, clear peak between 0.5 and 5 eV, but rises to 52 μm² per μm³ by 5 eV. The sphere's plasmon needs ε₁ near −3.5 and a small ε₂.", "From 3.03 eV to 6.46 eV, ε₁ is negative for one polarisation and positive for another, and that is the widest of several such stretches. But to count as hyperbolic it has to be larger in size than ε₂ in both, and no such range is 0.05 eV wide. Within that stretch it comes nearest at 5.35 eV, where ε is −2.8 + 8.8i along a, 2.4 + 7.6i along b and −1.5 + 8.5i along c."]}, "run_times": {"this_property": ["r²SCAN single point with independent-particle optics (12 atoms, 243 k-points, 169 bands, k·p interpolation between the k-points): 2.5 min on 4 vCPUs (AMD EPYC)."]}}